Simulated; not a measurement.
{"formula": "Cr2GeTe6", "space_group": "P-31m", "property": "electric field gradients and quadrupole couplings", "method": {"name": "r²SCAN+rVV10", "program": "dft", "known_error": "In our tests on 74 crystals, none a known magnet or with a U, 83 quadrupole couplings lay typically 10% from the measured ones, but small ones can be far off, and in four salts with nearly degenerate d orbitals Fe's Mössbauer splittings were mostly 1.6 to 3 times too large."}, "notes": ["The gradients are for atoms at rest. Vzz is the tensor's principal value of largest size. A coupling is the size of eQVzz/h, for the isotope's tabulated quadrupole moment Q (Stone, IAEA, INDC(NDS)-0833, 2021).", "Spin–orbit coupling is left out, which can move the gradients at and beside Te. In our tests it moved some heavy elements' by next to nothing, and Bi's in Bi₂Se₃ by over half.", "The gradients are those of the magnetic state, whose order, uneven filling of the orbitals or slight distortion can give a site a gradient or an asymmetry that the structure's symmetry forbids. Where it makes a site's atoms differ, the largest is given. An NQR line leaves out the hyperfine field of that order, which would split it.", "The remaining notes are on the crystal's structure and ground state.", "r²SCAN+rVV10 can give a metal moments that are too large, or that the real one lacks, and can choose the wrong order."], "caution": "Some of these results are doubtful; see the notes after them.", "values": {"sites": {"Cr": {"Vzz_1e21_V_per_m2": 0.99, "asymmetry": 0.0, "Vzz_axis": "along c", "isotope": "53Cr", "quadrupole_coupling_size_MHz": 3.61, "highest_NQR_line_MHz": 1.8}, "Ge": {"Vzz_1e21_V_per_m2": 1.21, "asymmetry": 0.0, "isotope": "73Ge", "quadrupole_coupling_size_MHz": 5.72, "highest_NQR_line_MHz": 0.953}, "Te": {"Vzz_1e21_V_per_m2": 31.3, "asymmetry": 0.36}}}, "structure": {"cell": {"a": 7.002, "c": 5.579}, "sites": [["Cr", "2c", "1/3", "2/3", 0], ["Ge", "1a", 0, 0, 0], ["Te", "6k", 0.3508, 0, 0.2643]], "relaxed_in": "r²SCAN+rVV10", "starting_structure": "a calculated one from the Alexandria database"}, "ground_state": {"method": "r²SCAN+rVV10", "program": "dft", "energy_above_hull_meV_per_atom": 62, "magnetic_order": "antiferromagnetic"}, "notes_on_the_results": {"notes": ["By Löwdin's projections, Cr's d orbitals hold 4.93 electrons, and dxy + dx²−y² − (dxz + dyz)/2 − dz² is +0.02, with z along the axis of Vzz. These counts move charge from anions to cations, so they compare only between sites with like neighbours, and to about 0.03 electron. A positive imbalance makes Vzz more positive, but uneven p orbitals, which aren't counted, often outweigh it.", "At Ge and Te, a coarser mesh of k-points may change the gradient by up to a quarter, or by 0.04 × 10²¹ V/m² where it is small.", "The remaining notes are on the crystal's structure and ground state.", "The Cr ions lie on a symmetry axis and, by a rough count from the net moment, may have their d level partly filled. Uniform strains that split it led to no clearly lower state, but no run started from a Jahn–Teller distortion that alternates from ion to ion. So r²SCAN+rVV10 could have missed a gap that needs such a distortion, or an order of the orbitals or charges."]}, "run_times": {"this_property": ["r²SCAN+rVV10 single point with electric field gradients, 2 runs (18 atoms, spin-polarised): 35 s (245 k-points) and 52 s (486 k-points) on 16 vCPUs (AMD EPYC).", "r²SCAN+rVV10 single point (18 atoms, 245 k-points, spin-polarised): 33 s on 16 vCPUs (AMD EPYC).", "Together these used 32 vCPU-minutes."]}}